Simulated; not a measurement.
{"formula": "YZnSn", "space_group": "P6_3/mmc", "property": "orbital make-up of the electronic states", "method": {"name": "r²SCAN, with Löwdin's projections of the states", "program": "our DFT code", "known_error": "In our tests on 61 crystals, our DFT code and VASP agreed within 0.05 eV on a centre and 1 point on a share nine times in ten, but another choice of orbitals often changes a share by 10 to 60% of itself, and typically moves a centre by 0.1 eV, or by 0.3 for an early metal's d and 0.7 for a metal's p."}, "notes": ["Our DFT code projects the states on free atoms' orbitals, made orthogonal by Löwdin's method, and our own script averages over energy, so counts and shares are approximate.", "A shell's centre is the mean energy of the middle 80% of its filled states, over all its element's atoms, and its marks are the means around their 10% and 90% points. Its count includes its share of the bonds, so a formally empty shell has one too.", "In our tests against measurement (in arXiv:1505.05245 and arXiv:2007.11150), r²SCAN put the d states of Zn and Cd 1.6 to 3.2 eV too high.", "Energies are from the Fermi level, and states are counted down to −17 eV. A shell may have gaps between its marks, so its centre is a mean and needn't be a level. Weight in a distant band can pull a mark far out, and the centre too.", "Densities of states are of both spins, and are converged to about 5%, except beside narrow peaks and in dips. Those at the Fermi level are averaged over about 0.1 eV, so beside a steep edge they take in its tail.", "The rest of the states lies in shells that aren't named, such as most elements' outer s, or in no orbital, as between the atoms. Most metals' empty p shells aren't projected on, so their neighbours' counts and shares take in part of that weight.", "The d shell of Y is wide enough to take in part of the neighbours' states, so its weight in the filled states and at the Fermi level can be too high.", "These states are calculated without spin–orbit coupling, which would split Sn 5p."], "values": {"filled_shells": {"Y 4d": {"electrons_per_atom": 2.3, "centre_eV": -2.5, "lower_mark_eV": -7.0, "upper_mark_eV": -0.8}, "Zn 3d": {"electrons_per_atom": 9.9, "centre_eV": -7.93, "lower_mark_eV": -8.2, "upper_mark_eV": -7.6}, "Sn 5s": {"electrons_per_atom": 1.4, "centre_eV": -8.04, "lower_mark_eV": -9.4, "upper_mark_eV": -4.4}, "Sn 5p": {"electrons_per_atom": 3.5, "centre_eV": -2.69, "lower_mark_eV": -5.7, "upper_mark_eV": -1.2}}, "states_at_the_fermi_level_per_eV_per_atom": 0.15, "mean_states_per_eV_per_atom_in_ranges_from_the_fermi_level": {"−1.5 to 0 eV": 0.35, "−0.3 to 0 eV": 0.12, "0 to 0.3 eV": 0.17, "0 to 1.5 eV": 0.38}, "shares_at_the_fermi_level_percent": {"Y 4d": 64, "Sn 5p": 19, "Sn 5s": 1, "Zn 3d": 1, "the rest": 14}, "states_at_the_fermi_level_per_eV_per_atom_of_its_element": {"Y 4d": 0.29, "Zn 3d": 0.005, "Sn 5s": 0.006, "Sn 5p": 0.087}}, "structure": {"cell": {"a": 4.454, "c": 16.166}, "sites": [["Y", "2a", 0, 0, 0], ["Y", "2b", 0, 0, 0.25], ["Zn", "4f", "1/3", "2/3", 0.1611], ["Sn", "4f", "1/3", "2/3", 0.6145]], "relaxed_in": "r²SCAN", "starting_structure": "a calculated one from the Materials Project"}, "ground_state": {"method": "r²SCAN", "program": "our DFT code", "energy_above_hull_meV_per_atom": 0, "magnetic_order": "none"}, "notes_on_the_results": {"notes": ["Within 1.5 eV of the Fermi level the density of states, per eV and atom and averaged over about 0.1 eV, is highest (0.73) at −1.15 eV. Within 1.5 eV of the Fermi level it is lowest (0.10) at −0.35 eV."]}, "run_times": {"this_property": ["Our DFT code, r²SCAN single point with density of states (12 atoms, 243 k-points, 1,156-point k-mesh for the density of states): 17 s on 16 vCPUs (AMD EPYC)."]}}